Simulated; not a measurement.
{"fragment": "SiH3SiH2SiH2", "formula": "Si3H7", "face": "TiSi(210)", "about": "Part of a network of reactions for the thermal atomic layer deposition of TiSi on itself. The slab was cut from the crystal at rev-vdW-DF2's lattice (a = 6.520, b = 3.632, c = 4.994 Å), and is 8.2 Å thick, with its lowest 56% of atoms held and Si outermost. In rev-vdW-DF2 it had the lowest surface energy of 38 endings of 9 low-index faces that aren't polar, each in its smallest cell, at chemical potentials midway between those of the film's equilibria with its two neighbouring solids. In rev-vdW-DF2's tests of this slab with Cl, CO and an adatom, a finer k-mesh than the energies' moved an energy of adsorption by up to 0.005 eV (0.3%), a wider cell (where the site was the same) by 0.006 eV (0.4%), and more held layers by 0.03 eV (1.6%), where the percentages are of those energies' mean size.", "method": "Plane-wave PAW DFT. rev-vdW-DF2 made the structures and vibrations, from starts that learned potentials proposed, and r²SCAN+rVV10, optB88-vdW and RPBE are single points on those structures. optB88-vdW is close kin to rev-vdW-DF2, so their agreement shows little, and RPBE has no dispersion, so it binds large fragments too weakly. A star marks what is adsorbed. Each fragment is alone in its cell on a clean face, where a film that grows is crowded and rough. Energies are electronic, with no zero-point energy unless they say so. The slab is Ti32Si32, with its lowest 36 atoms held, in a cell of 0.97 nm² by 25 Å, with a dipole correction. Its k-mesh is 2×2 shifted for structures and 3×3 shifted for energies, which are extrapolated from a Gaussian smearing of 0.2 eV. Each energy had a search for lower electronic states. rev-vdW-DF2's also tested for a magnet, and the other methods have spin only where it found one. Free molecules and solids were relaxed in rev-vdW-DF2 too, in cells and meshes of their own, and each method has one cutoff for them and the slab. Atoms count as bonded within 1.22 times the sum of their covalent radii plus 0.1 Å, and hollows of different stacking aren't told apart. Wavenumbers are with the slab held still, so by the reduced mass the stretch of a bond to one of its atoms is too low, by up to about half where that atom is much the lighter.", "search": "The learned potential PET-MAD relaxed 112 starts, which were made by docking it at random sites. It then tried 64 changes to the lowest. Another learned potential relaxed 144 more starts. DFT relaxed 2 of the proposed structures.", "known_errors": ["Against 9 binding energies of H, O and small molecules on Ru, Rh and Ir, derived from measurements, the mean absolute error was 0.33 eV (29% of the mean size) in rev-vdW-DF2, 0.49 (43%) in r²SCAN+rVV10, 0.33 (29%) in optB88-vdW and 0.29 (25%) in RPBE. In rev-vdW-DF2, all of them were too strong. RPBE's error is mostly that of NH₃ and two alkanes, which it binds too weakly or not at all. In rev-vdW-DF2, 7 differences between them of over 0.2 eV (0.61 on average) were 25% off, and 100% had the right sign. So rev-vdW-DF2 missed our pass mark (0.2 eV and 25%, with differences under 50% off and 85% right in sign). Trends between faces are barely tested. No measured case had a halogen, a precursor or a large ligand, or was on Mo or a compound.", "A random 75 early fragments were searched again, about three times as hard and from another seed. In rev-vdW-DF2 that found a state over 0.1 eV lower (3% of a mean formation energy) in 6 of them, by at most 0.8 eV. The larger ones among them had had about 50 to 65 starts on PET-MAD, where later ones have 112."], "first_starts_that_became_something_else_on_PET-MAD": {"SiH2SiH2* + SiH3*": 2, "SiH3SiH2* + SiH2*": 1, "SiH2SiH2SiH2* + H*": 1}, "formation_energy_eV": {"reaction": "3 SiH4(g) → SiH3SiH2SiH2* + 2.5 H2(g)", "rev-vdW-DF2": -2.34, "r²SCAN+rVV10": -2.34, "optB88-vdW": -2.04, "RPBE": -0.89, "range": "1.45 eV, 76% of their mean size (0.30 eV without RPBE)", "signs": "agree"}, "in_rev-vdW-DF2": {"bonded": "Si to 1 Si and 1 Ti; H to 1 Ti (×3); Si to 1 Si and 2 Ti (×2)", "bonds_to_the_slab_Å": {"Si1–Si(s)": [2.4], "Si1–Ti(s)": [2.74], "H2–Ti(s)": [1.96], "Si4–Ti(s)": [2.67, 2.69], "Si4–Si(s)": [2.85], "H6–Ti(s)": [1.9], "Si7–Ti(s)": [2.7, 2.72], "Si7–Si(s)": [2.78], "H9–Ti(s)": [1.88]}, "own_bonds_Å": {"Si1–H2": 1.58, "Si1–H3": 1.5, "Si1–Si4": 2.38, "Si4–H5": 1.51, "Si4–H6": 1.61, "Si4–Si7": 2.74, "Si7–H8": 1.51, "Si7–H9": 1.61, "Si7–H10": 1.51}, "bader_charge_e": -0.89, "bader_charges_e": {"Si1": 1.02, "Si4": 1.0, "Si7": 1.54}, "work_function_eV": {"clean": 4.59, "with_it": 4.76}, "d_band_centre_of_the_bonded_atoms_when_clean_eV": 1.02, "largest_move_of_a_slab_atom_Å": 0.23, "wavenumbers_cm-1": "126 135 162 186 230 247 258 274 380 422 437 444 492 568 626 663 679 712 789 899 1149 1263 1279 1481 1553 1643 2042 2054 2058 2084", "poses_and_their_eV_above_it_on_the_structures_mesh": [["Si to 1 Si and 1 Ti; H to 1 Ti (×3); Si to 1 Si and 2 Ti (×2)", 0.0], ["Si to 1 Si and 2 Ti (×2); H to 1 Ti (×3)", 0.17]], "structure_Å": "Si1 0.00 0.00 1.86; H2 0.28 1.53 1.56; H3 -0.76 0.14 3.14; Si4 2.16 -0.95 1.57; H5 2.88 -1.05 2.89; H6 1.88 -2.54 1.47; Si7 3.92 1.14 1.64; H8 3.01 1.74 2.68; H9 4.93 2.40 1.50; H10 4.89 0.27 2.40; Ti(s) 0.07 1.56 -0.39; Si(s) -1.50 -0.57 0.07; Si(s) 0.71 -1.02 -0.88; Ti(s) 2.99 0.18 -0.70; Ti(s) 2.35 -2.85 -0.34; Ti(s) 5.00 2.63 -0.36; Si(s) 2.32 2.61 -0.10"}, "run_times": ["a search for a fragment's poses with the learned potential PET-MAD (74 atoms): 765 s on 16 vCPUs (Intel Xeon).", "relaxations with a learned potential, and not DFT (74 atoms): 28 s on one shared H100.", "rev-vdW-DF2 relaxation of a slab, 3 runs (64 to 74 atoms): 52 to 76 s each on 16 vCPUs (Intel Xeon).", "rev-vdW-DF2 single point on a slab, with a search for lower electronic states, 3 runs (64 to 74 atoms): 60 to 368 s each on 16 vCPUs (AMD EPYC, Intel Xeon).", "r²SCAN+rVV10 single point on a slab, with a search for lower electronic states, 2 runs (64 to 74 atoms): 269 to 346 s each on 16 vCPUs (Intel Xeon).", "optB88-vdW single point on a slab, with a search for lower electronic states, 2 runs (64 to 74 atoms): 40 to 72 s each on 16 vCPUs (AMD EPYC, Intel Xeon).", "RPBE single point on a slab, with a search for lower electronic states, 2 runs (64 to 74 atoms): 32 to 46 s each on 16 vCPUs (Intel Xeon).", "rev-vdW-DF2 force constants of an adsorbate by finite differences in the DFT code, 2 runs (74 atoms): 252 to 515 s each on 16 vCPUs (AMD EPYC, Intel Xeon)."]}